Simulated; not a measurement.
{"formula": "Ca2Ir3CuSn4", "space_group": "P-4m2", "property": "Mössbauer parameters", "of": {"nucleus": "193Ir"}, "method": {"name": "r²SCAN", "program": "dft", "known_error": "These runs use's own PAW data, which differ from the ground state's."}, "notes": ["Spin–orbit coupling is left out, which can move the gradients at and beside Ir and Sn. In our tests it moved some heavy elements' by next to nothing, and Bi's in Bi₂Se₃ by over half."], "caution": "Some of these results are doubtful; see the notes after them.", "values": {"sites": {"Ir1": {"isomer_shift_mm_per_s": -0.14, "quadrupole_splitting_mm_per_s": -0.27, "Vzz_1e21_V_per_m2": -1.74, "asymmetry": 0, "Vzz_axis": "along c"}, "Ir2": {"isomer_shift_mm_per_s": 0.42, "quadrupole_splitting_mm_per_s": -1.18, "Vzz_1e21_V_per_m2": -7.65, "asymmetry": 0.16, "Vzz_axis": "along c (towards a neighbouring Sn)"}}, "mean_isomer_shift_mm_per_s": 0.23}, "structure": {"cell": {"a": 4.448, "c": 10.874}, "sites": [["Ca", "2g", 0, 0.5, 0.2465], ["Ir", "1a", 0, 0, 0], ["Ir", "2g", 0, 0.5, 0.6335], ["Cu", "1b", 0.5, 0.5, 0], ["Sn", "1c", 0.5, 0.5, 0.5], ["Sn", "1d", 0, 0, 0.5], ["Sn", "2g", 0, 0.5, 0.8721]], "relaxed_in": "r²SCAN", "starting_structure": "a calculated one from the Alexandria database"}, "ground_state": {"method": "r²SCAN", "program": "dft", "energy_above_hull_meV_per_atom": 87, "magnetic_order": "none"}, "notes_on_the_results": {"notes": ["The parameters are for atoms at rest. Velocities are for the γ ray of 73 keV. The splitting has the sign of eQVzz, for the ground level's tabulated quadrupole moment Q of +751 mb (Stone, IAEA, INDC(NDS)-0833, 2021). A site's number counts its element's sites in the structure's order.", "At Ir1, a coarser mesh of k-points changes the quadrupole splitting by 0.01 mm/s.", "By Löwdin's projections in the DFT code, Ir1's d orbitals hold 8.28 electrons, and dxy + dx²−y² − (dxz + dyz)/2 − dz² is −0.15, with z along the axis of Vzz; Ir2's d orbitals hold 8.30 electrons, and dxy + dx²−y² − (dxz + dyz)/2 − dz² is +0.02, with z along the axis of Vzz. These counts move charge from anions to cations, so they compare only between sites with like neighbours, and to about 0.03 electron. A positive imbalance makes Vzz more positive, but uneven p orbitals, which aren't counted, often outweigh it.", "The isomer shift is against Ir metal, from the density at the nucleus by a straight line that is fitted to the measured shifts of 7 sites. So few sites make the known error itself unsure, and five of them are complex ions, which we calculated in salts of our own choice."]}, "run_times": {"this_property": ["r²SCAN single point with electric field gradients (10 atoms, 1,960 k-points): 4.5 min on 4 vCPUs (Intel Xeon).", "r²SCAN single point with electric field gradients on a coarser k-mesh as a check (10 atoms, 800 k-points): 2.1 min on 4 vCPUs (Intel Xeon).", "r²SCAN single point (10 atoms, 384 k-points): 50 s on 4 vCPUs (Intel Xeon).", "Together these used 30 vCPU-minutes."]}}